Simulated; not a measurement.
{"formula": "ZnWO4", "space_group": "P2/c", "property": "the elastic constants, and the bulk, shear and Young's moduli", "method": {"name": "small strains, starting from the crystal as relaxed in vdW-DF-cx", "program": "VASP 6.6.1", "run_in": "vdW-DF-cx", "as_run": ["VASP strained the relaxed crystal, in vdW-DF-cx."], "in_general": "The cell is strained slightly along each independent direction, its atoms are relaxed, and the elastic constants are read from the stresses, in the ground state's own method and magnetic order. The moduli are Hill's means for a dense polycrystal at 0 K. They say how a perfect crystal gives at first, and nothing of when it yields or breaks. Our DFT code, VASP or ABINIT gives the forces and stresses, and our own scripts fit the constants to them. Outside our DFT code they also relax the atoms, and they correct VASP's stress for its cutoff."}, "notes": ["VASP strained the relaxed crystal, in vdW-DF-cx."], "values": {"bulk_modulus_in_GPa": 155, "shear_modulus_in_GPa": 56, "Young's_modulus_in_GPa": 149}, "structure": {"cell": {"a": 4.672, "b": 5.724, "c": 4.921, "beta": 90.56}, "sites": [["Zn", "2e", 0, 0.1784, 0.25], ["W", "2f", 0.5, 0.6814, 0.25], ["O", "4g", 0.243, 0.123, 0.5968], ["O", "4g", 0.2822, 0.3948, 0.0649]], "relaxed_in": "vdW-DF-cx", "starting_structure": "a measured one from the Crystallography Open Database"}, "notes_on_the_results": {"notes": ["Elastic constants in GPa (atoms relaxed under strains of about 1%, x along a and y in the plane of a and b): C₁₁ = 228, C₁₂ = 112, C₁₃ = 120, C₂₂ = 212, C₂₃ = 116, C₃₃ = 285, C₄₄ = 68.3, C₅₅ = 70.3, C₆₆ = 30.1, C₁₅ = 12.7, C₂₅ = 10.3, C₃₅ = 10.1, C₄₆ = −3.5.", "A polycrystal, by Hill's mean: bulk modulus 155 GPa, shear modulus 55.6 GPa, Young's modulus 149 GPa, Poisson's ratio 0.34."]}, "run_times": {"this_calculation": ["The learned potential PET-OMat, finite-difference Hessian to precondition DFT's relaxation, 9 runs (12 atoms): 10 to 11 s each on 4 vCPUs (AMD EPYC), summing to 96 s.", "VASP, vdW-DF-cx relaxation in a fixed cell for the elastic constants, 9 runs (12 atoms, 150 k-points): from 2.5 min (2 steps) to 8.0 min (5 steps) on 16 vCPUs, summing to 50 min.", "Together these used 14 vCPU-hours."]}}